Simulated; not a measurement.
{"formula": "K2NpSnS4", "space_group": "P2/m", "property": "refractive index and optical absorption", "method": {"name": "r²SCAN+rVV10 by independent particles, moved to HSE06's gap, without excitons, local fields, phonons or spin–orbit coupling", "program": "dft", "known_error": "We have no test on magnets, and in our tests on 54 other crystals with direct gaps over 1.2 eV, it missed the refractive index measured below the gap by 3% on average."}, "notes": ["In a magnet one shift for all transitions is crude, and those within an ion's own shell, which colour many such crystals, are missing. With Np, spin–orbit coupling could lower the edge by anything from almost nothing to about 1.2 eV, and no value from this spectrum is corrected for that. If p, d or f levels of Np form a band edge, spin–orbit coupling mixes them, which can brighten a weak or forbidden transition, though not one that parity forbids, and can shrink the spread between polarisations. r²SCAN+rVV10 misplaces the f levels of Np, so the transitions from or to them are unreliable.", "Spin–orbit coupling, which is left out, splits a partly filled f shell, and may change the gap and this spectrum markedly.", "The onsets share the error of HSE06's gap. We have no test on such magnets, and in our tests on four magnetic dioxides of actinides HSE06 missed the measured gap by 0.3 eV on average.", "The remaining notes are on the crystal's structure and ground state.", "A partly filled 5f shell has several states in r²SCAN, and a calculation can end in one that is up to 0.1 eV per atom above the lowest, with another gap and another ranking of the magnetic orders.", "The ground state's moments on neptunium are the spins alone, without the orbital moments that spin–orbit coupling brings. The real moments on neptunium, and their order, may be quite different, or they may vanish.", "r²SCAN puts the filled 5f levels of neptunium too high and the empty ones too low, so the real gap may be much wider than r²SCAN's.", "r²SCAN+rVV10 can choose the wrong magnetic order, or give one to a crystal that really has none."], "caution": "Some of these results are doubtful; see the notes after them.", "structure": {"cell": {"a": 7.258, "b": 4.107, "c": 7.493, "beta": 107.78}, "sites": [["K", "1a", 0, 0, 0], ["K", "1e", 0.5, 0.5, 0], ["Np", "1f", 0, 0.5, 0.5], ["Sn", "1g", 0.5, 0, 0.5], ["S", "2m", 0.2217, 0, 0.7033], ["S", "2n", 0.2433, 0.5, 0.2955]], "relaxed_in": "r²SCAN+rVV10", "starting_structure": "a calculated one from the Alexandria database"}, "values": {"refractive_index_at_long_wavelengths": 2.56, "electronic_permittivity": 6.57, "refractive_index_at_589_nm": 2.61, "refractive_index_at_589_nm_by_polarisation": {"at 29° from c": 2.39, "along b": 2.62, "at 11° from a": 2.8}, "birefringence_at_long_wavelengths": 0.502, "birefringence_at_589_nm": 0.409, "abbe_number": null, "onset_of_direct_absorption_at_1_per_μm_eV": 1.35, "onset_above_band_gap_eV": 0.07, "onset_of_direct_absorption_at_10_per_μm_eV": 3.18, "direct_absorption_at_589_nm_per_μm": 4.0, "efficiency_of_an_ideal_solar_cell_0.5_μm_thick_by_direct_absorption_percent": 30.8}, "ground_state": {"method": "r²SCAN+rVV10", "program": "dft", "energy_above_hull_meV_per_atom": 13, "magnetic_order": "antiferromagnetic"}, "notes_on_the_results": {"notes": ["Every transition is moved up by 0.57 eV, which makes the least direct gap 1.35 eV, as in HSE06. The band gap in HSE06 is 1.28 eV, and without phonons nothing is absorbed between the two.", "The transition across r²SCAN+rVV10's least direct gap is forbidden or nearly so: its Kane energy 2|p|²/m is under 0.01 eV. The first transition at that point whose mean Kane energy is 1 eV or more lies 2.24 eV higher.", "Some polarisation reaches 1 per μm at 1.35 eV, and at 2.54 eV all of them do, a spread of 1.19 eV. The first polarisation lies along b and the last perpendicular to the ab plane, 90° apart.", "Up to 8 eV, the mean ε₂, smoothed by 0.1 eV, has peaks of 2.3 at 1.5 eV, 8.4 at 4.1 eV, 7.6 at 5.0 eV and 8.2 at 6.3 eV.", "Light of 589 nm lies above the direct gap, so the index there is the real part of a complex one, which we haven't tested and which can change fast with the wavelength. The mean index rises by 0.0126 from 656 to 486 nm, for an Abbe number of 128.0, which doesn't count, since the crystal absorbs at or near those wavelengths.", "Sunlight (AM1.5G) offers 36.4 mA/cm² above the band gap of 1.28 eV, of which a film 500 nm thick on a mirror, with no reflection at its front, absorbs 34.1 by direct transitions. With only the radiative loss of a perfect absorber with that gap, a film's efficiency would be 30.8%."]}, "run_times": {"this_property": ["HSE06 single point with band energies, 2 runs (16 atoms, 20 k-points, bands at 11 k-points, spin-polarised): 8.2 to 45 min each on 16 vCPUs.", "PBEsol+U single point, 2 runs (16 atoms, 6 k-points, spin-polarised): 20 s to 3.2 min each on 4 vCPUs (Intel Xeon).", "PBEsol+U search for the lowest filling of the orbitals (16 atoms, 6 k-points, spin-polarised, light settings): 2.4 min on 4 vCPUs (Intel Xeon).", "r²SCAN+rVV10 single point with independent-particle optics, 2 runs (16 atoms, 100 k-points, spin-polarised): 67 s (1 k-point for the optics, 49 empty bands) and 40 min (101 empty bands, k·p interpolation between the k-points) on 16 vCPUs.", "Together these used 25 vCPU-hours."]}}